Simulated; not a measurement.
{"formula": "Rb2PbMnCl6", "space_group": "Fm-3m", "property": "magnetocrystalline anisotropy and orbital moments", "method": {"name": "r²SCAN with spin–orbit coupling, in the projected form, by second variation", "program": "dft", "known_error": "On insulators with first-row d³ or high-spin d⁵ ions in our tests, it missed the measured anisotropy by up to 0.35 meV per magnetic atom. On eight of those in the DFT code, second variation missed by up to 0.13 meV, which was half of that crystal's measured value, and gave the wrong sign for one with a tiny anisotropy. r²SCAN has no unique form for spins that can tilt. On 60 random magnets with small cells, in the DFT code but with older PAW data and coarser k-meshes, the spin–orbit part in its multicollinear form, which we trust less, differed from the projected form's by a median of 21%, and had the other sign for 6. In the projected form, second variation came within 10% of self-consistent runs for 56 of the 58 of those that had both."}, "notes": ["In the calculated order, spins are opposed in half of the Mn–Mn pairs at 7.51 Å and in all at 10.62 Å. The real crystal's pattern can be another.", "Spin–orbit coupling is added to the collinear state by second variation. In r²SCAN the spin moments within atomic spheres are Mn ±4.40 μB. This calculation leaves out the U, so its moments and gap differ from the ground state's. Without spin–orbit coupling, and on a rough k-mesh, the gap is about 3.1 eV.", "The anisotropy is for 0 K, and includes the dipolar energy. We haven't tested the orbital moments against measurements.", "The remaining notes are on the crystal's structure and ground state.", "In our tests on five chlorides and bromides, the gap in r²SCAN with a U was up to 1.5 eV too narrow.", "With spin–orbit coupling a gap in r²SCAN+U+rVV10 is usually too narrow, so it needn't be nearer the real one than the gap without.", "r²SCAN+U+rVV10 can choose the wrong magnetic order, or give one to a crystal that really has none."], "values": {"anisotropy_constant_MJ_per_m3": -0.012, "anisotropy_energy_meV_per_magnetic_atom": -0.022, "easy_plane_at_right_angles_to": "[1 1 −1]", "direction_is_clear_of_the_known_error": false, "orbital_moments_μB": {"spins along [1 1 −1]": {"Mn": 0.007}, "spins along [1 −1 0]": {"Mn": 0.007}}}, "structure": {"cell": {"a": 10.62}, "sites": [["Rb", "8c", 0.25, 0.25, 0.25], ["Pb", "4a", 0, 0, 0], ["Mn", "4b", 0.5, 0.5, 0.5], ["Cl", "24e", 0.2643, 0, 0]], "relaxed_in": "r²SCAN+U+rVV10 (U = 1.7 eV on Mn)", "starting_structure": "a calculated one from the Alexandria database"}, "ground_state": {"method": "r²SCAN+U+rVV10", "program": "dft", "energy_above_hull_meV_per_atom": 47, "magnetic_order": "antiferromagnetic"}, "notes_on_the_results": {"notes": ["The spins come out lying in the plane at right angles to [1 1 −1]. Along [1 1 −1] they cost 0.0225 meV per magnetic atom more, so K = −0.0120 MJ/m³, to within about 0.0004 from the k-points and their smearing. K is less than semilocal functionals usually miss by in an insulator, so which direction is easier isn't settled. The order has less symmetry than the crystal, and this is for the domain whose spins are reversed by the shortest step along [110] and kept by that along [011].", "In meV per magnetic atom, the energy along [1 −1 0] less that along [1 1 −1] is made of +0.0005 from spin–orbit coupling in second variation and −0.0229 from the dipolar fields between the atoms (without a sample's shape). Half the change in each element's spin–orbit energy is Rb +0.0000, Pb +0.0012, Mn +0.0017, Cl −0.0017. That splits what two elements cause together equally between them, and would add up to the first part if second order were exact. Here the shares add up to +0.0013, which is far from it, so they are at best a rough guide to which element causes the anisotropy.", "Orbital moments are means over a site's atoms, projected on orthogonalised (Löwdin) atomic orbitals, in second variation, and positive where parallel to the atom's spin.", "The dipolar part is summed over the spin density of the run without spin–orbit coupling. It leaves out each atom's field on itself, taking an atom to be all the points that lie nearest to it.", "In its projected form, r²SCAN sees the spin density only along the direction that is being tested, so a tilt of the spins away from that direction has no exchange field.", "By the DFT code's own check, second variation's spin–orbit part may be off even in sign, through terms of higher order in the coupling or too coarse a k-mesh.", "The finest k-mesh has 200 points, with a smearing of 0.05 eV. The directions are compared by their free energies at that smearing. The PAW data and the cutoff, of 528 eV, are the defaults of the DFT code."]}, "run_times": {"this_property": ["r²SCAN single point (20 atoms, 25 k-points, spin-polarised): 36 s on 8 vCPUs (Intel Xeon).", "NumPy and SciPy, dipolar sum over the spin density: 22 s on 8 vCPUs (Intel Xeon).", "r²SCAN single point with force-theorem magnetic anisotropy, continued from the converged state, 2 runs (20 atoms, 25 k-points, spin-polarised): 1.9 min and 5.6 min (200-point k-mesh for the non-self-consistent bands) on 8 vCPUs (Intel Xeon).", "Together these used 67 vCPU-minutes."]}}